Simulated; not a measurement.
{"material": "perovskite SrTiO₃ with 4 Ba for Sr in 8 formula units, with its cations in a quasi-random order, as a (001) film at −2% biaxial strain", "wanted": "its permittivity, soft modes and gap, as a capacitor's dielectric", "series": ["perovskite SrTiO₃ with 4 Ba for Sr in 8 formula units, with its cations in a quasi-random order, as a (001) film under biaxial strain: the strain changes", "perovskite SrTiO₃ with 4 Ba for Sr in 8 formula units, with its cations in a quasi-random order, as a (hkl) film at −2% biaxial strain: the film's plane changes", "perovskite SrTiO₃ with n times 1 Ba for Sr, with its cations in a quasi-random order, as a (001) film at −2% biaxial strain: the share changes", "perovskite SrTiO₃ with 4 M for Sr in 8 formula units, with its cations in a quasi-random order, as a (001) film at −2% biaxial strain: M changes"], "method": "Plane-wave PAW DFT in VASP 6.6.1 (a patched build, r10), at 0 K and without spin, in a neutral periodic cell, Sr₄Ba₄Ti₈O₂₄. It has a cutoff of 600 eV, mostly the GW potentials, a correction for Pulay stress, and 8 k-points, moved a quarter of a step off Γ. Its cations' order is the one in that cell whose pair correlations are nearest to a random alloy's. The learned potential PET-MAD searched for distortions from 33 shaken starts, and PBEsol relaxed its lowest 2 minima and went on from the lowest. As the cell repeats, its added Ba atoms form an endless network of sites under 4 Å apart. Each functional relaxed the atoms and the lattice itself, and went on downhill wherever a vibration at Γ was unstable, alone or with a strain, whose stiffness was taken from the learned potential. So only distortions with this cell's period were tried. The film is a bulk cell with no surfaces, which can stretch and shear out of its plane. Its strain is counted from the stress-free cell's lattice in the same functional, made cubic at its own volume, and is positive in tension. Force constants are by central differences: along all 117 directions in PBEsol, and along the soft and polar ones (17 in r²SCAN+rVV10 and 17 in the LDA) in the others, with PBEsol's between the rest. Optical permittivities and Born charges are by perturbation theory, which VASP doesn't have for meta-GGAs. So each permittivity that is labelled r²SCAN+rVV10 has that functional's structure and forces, but PBEsol's optical part and Born charges on that structure. For fields of 1 MV/cm, the atoms are relaxed at fixed strain under the field's forces on their zero-field Born charges, with the symmetry that the field leaves. Gaps are on a finer mesh through Γ. A hybrid's is for the r²SCAN+rVV10 structure, as PBEsol's gap there plus the hybrid's change from it on a coarse mesh. The dielectric-dependent hybrid is PBE0 with its share of exact exchange set to 1 over PBEsol's mean optical permittivity there.", "definitions": "Permittivities are relative and at fixed strain, for one domain with classical ions at 0 K, and have no part from moving walls, hopping defects or carriers. a, b and c are the conventional axes of the ideal perovskite structure, as this cell deforms them. Where it shears them, values along a, b and c are along the three perpendicular directions that lie nearest to them. A mean is a third of the trace. A numerical range is for every force constant being 0.1 eV/Å² stiffer or softer, and a permittivity is given as over a value where a direction that carries a dipole is too flat to resolve. The permittivity between two fields is the change in electric displacement over the change in field, each applied to the relaxed cell. An axis's soft mode is the lowest transverse vibration that gives at least a tenth of the ions' permittivity along it, or else the one that gives most. Where several give about a tenth, a slight change in the forces can change which that is. Even with no strain, a film's plane can split equal vibrations, and so their share. A negative frequency is an imaginary one. A polar distortion is one that allows a polarisation which the ions on their ideal sites wouldn't, and may be only a dopant's off-centring. Shifts are from the nearest ideal sites, less the anions' mean shift. Their polarisation has no part from the electrons, and includes that of the atoms that move around a dopant or vacancy, which isn't ferroelectricity. Space groups hold within 0.012 Å, and coordinations are Hoppe's effective ones. A cell's framework is the bonds of the cations on Ti's sites, up to 1.3 times each one's mean length. The cell counts as its phase while it keeps most of the ideal framework's bonds, gains few others, and keeps roughly its shape, so it may be tilted, distorted, or rebuilt around a dopant.", "known_errors": ["Against measurements, where the first method is judged by marks that were set beforehand. In these checks alone, a cell with any polar distortion counts as having a 1/ε of 0, since none of the measured crystals is ferroelectric.", "1/ε of titanates and KTaO₃ at room temperature, in r²SCAN+rVV10, PBEsol and the LDA: 5 values are off by a mean 46%, 61% and 32%, or with signs −43%, −61% and −12% (mark 20%). That misses. Scored again afterwards, with each polar cell's own permittivity: 5 values are off by a mean 36%, 42% and 32%, or with signs −33%, −41% and −12%.", "1/ε of rutile, titanates and BaZrO₃ under 50 K, in r²SCAN+rVV10, PBEsol and the LDA: 6 values are off by a mean 32%, 49% and 31%, or with signs −27%, −49% and −2.7% (mark 20%). That misses.", "1/ε between undoped oxides or their axes, in r²SCAN+rVV10, PBEsol and the LDA: 20 changes are off by 23%, 24% and 26% of their mean size (mark 50%); the sign is right in 20, 20 and 20 of 20 (mark 80%). That passes. Scored again afterwards, with each polar cell's own permittivity: 20 changes are off by 24%, 26% and 26% of their mean size; the sign is right in 20, 19 and 20 of 20.", "1/ε with doping or alloying, in rutile, perovskites and MgO, where Al in rutile has only a sign, in r²SCAN+rVV10, PBEsol and the LDA: 7 changes are off by 132%, 122% and 136% of their mean size (mark 50%); the sign is right in 8, 5 and 7 of 10 (mark 80%). That misses. Scored again afterwards, with each polar cell's own permittivity: 7 changes are off by 62%, 72% and 63% of their mean size; the sign is right in 8, 6 and 7 of 10.", "Whether a crystal, alloy or strained film is ferroelectric when cold, in r²SCAN+rVV10, PBEsol and the LDA: it's right in 17, 15 and 17 of 19 (mark 80%). That passes.", "Anatase's soft mode under strain, with no measurement on strained rutile, in r²SCAN+rVV10, PBEsol and the LDA: 3 changes are off by 113%, 121% and 62% of their mean size (mark 50%); the sign is right in 3, 3 and 3 of 3 (mark 100%). That misses.", "SrTiO₃'s permittivity between ±1 MV/cm at room temperature, from a fit that is probably extrapolated, and which of two directions in rutile a field lowers more, in r²SCAN+rVV10, PBEsol and the LDA: 1 value is off by 39%, 54% and 17%, or with signs 39%, 54% and 17% (mark 30%); the sign is right in 1, 1 and 1 of 1 (mark 100%). That misses.", "Undoped oxides' soft modes at room temperature, in r²SCAN+rVV10, PBEsol and the LDA: 11 values are off by a mean 17%, 27% and 15%, or with signs −14%, −27% and −9% (mark 15%). That misses.", "Lattice constants from rutile to RuO₂, IrO₂ and SnO₂, in r²SCAN+rVV10, PBEsol and the LDA: 6 changes are off by 10%, 17% and 16% of their mean size (mark 20%); the sign is right in 6, 6 and 6 of 6 (mark 100%). That passes.", "Undoped oxides' lattice constants at room temperature, in r²SCAN+rVV10, PBEsol and the LDA: 12 values are off by a mean 0.2%, 0.3% and 1.2%, or with signs −0.2%, −0.3% and −1.2% (mark 0.5%). That passes.", "Undoped oxides' optical permittivity, which for the first method is PBEsol's on its structure, in r²SCAN+rVV10, PBEsol and the LDA: 7 values are off by a mean 15%, 16% and 15%, or with signs 15%, 16% and 15% (mark 10%). That misses.", "Undoped oxides' gaps, mostly optical ones, in HSE06, the dielectric-dependent hybrid, r²SCAN+rVV10, PBEsol and the LDA: 18 values are off by a mean 8%, 6%, 29%, 42% and 40%, or with signs −2.6%, 3.0%, −29%, −42% and −40% (mark 10%); 11 changes are off by 38%, 20%, 38%, 48% and 43% of their mean size (mark 50%); the sign is right in 10, 11, 10, 9 and 10 of 11 (mark 80%). That passes.", "Undoped SrTiO₃ is slightly ferroelectric here in r²SCAN+rVV10 and PBEsol, but not in the LDA, so a change that undoes this can raise its permittivity. The real crystal isn't polar even when cold, because of its ions' quantum motion, which is left out here.", "A ferroelectric cell's permittivity is that of one frozen domain. So a dopant or strain that makes it more polar can lower it here, and yet raise it at room temperature, by bringing the Curie point nearer. No such permittivity has a check against measurements.", "A finer k-mesh moved a soft mode's force constant by up to 0.1 eV/Å² in rutile, anatase and SrTiO₃, which is about 3% of a permittivity of 100, and 30% of one of 1,000. Equivalent axes can differ by as much. Four cases were repeated whole on finer meshes, which moved their gaps by under 1%.", "In the first 63 repeats in Quantum ESPRESSO, with other potentials, PBEsol's 1/ε differed by a median 3%. Soft crystals differed more: KTaO₃'s permittivity was about 330 here and 2,500 there, and BaO's 109 and 75.", "A doped cell is one arrangement, and not an average over them. So the arrangement, and the cell's shape, can decide the sign of a change, and of a trend with the share.", "The learned potential slightly favours polar forms. Of the first 135 cells that were searched again from another seed, two ended lower, by 1 and 4 meV per formula unit. "], "doubts": ["Some of these results are doubtful; see the notes after them."], "static_permittivity_normal_to_the_film": {"r²SCAN+rVV10": 28.6, "PBEsol": 30.0, "LDA": 35.4}, "static_permittivity_along_a_b_c": {"r²SCAN+rVV10": [106, 106, 28.6], "PBEsol": [111, 111, 30.0], "LDA": [86.8, 86.8, 35.4]}, "mean_static_permittivity": {"r²SCAN+rVV10": 80.1, "PBEsol": 83.9, "LDA": 69.6}, "optical_permittivity_along_a_b_c": {"PBEsol on the r²SCAN+rVV10 structure": [6.24, 6.24, 5.44], "PBEsol": [6.22, 6.22, 5.43], "LDA": [6.33, 6.33, 5.61]}, "normal to the film": {"static_permittivity's_numerical_range": {"r²SCAN+rVV10": [28.1, 29.0], "PBEsol": [29.4, 30.6], "LDA": [34.7, 36.1]}, "permittivity_between_fields_of_±1_MV_per_cm": {"r²SCAN+rVV10": 28.5, "PBEsol": 30.0, "LDA": 35.5}, "polarisation_gained_in_each_field_uC_per_cm2": {"r²SCAN+rVV10": [2.53, 2.34], "PBEsol": [2.66, 2.47], "LDA": [3.24, 2.87]}, "energy_stored_in_each_field_J_per_cm3": {"r²SCAN+rVV10": [1.3, 1.14], "PBEsol": [1.35, 1.22], "LDA": [1.65, 1.41]}}, "soft_mode_along_a_b_c_per_cm": {"r²SCAN+rVV10": [153, 153, 166], "PBEsol": [145, 145, 153], "LDA": [155, 155, 168]}, "its_share_of_the_ions'_permittivity": {"r²SCAN+rVV10": [0.58, 0.58, 0.23], "PBEsol": [0.17, 0.17, 0.12], "LDA": [0.12, 0.12, 0.3]}, "the_cell's_lowest_and_highest_optical_vibration_per_cm": {"PBEsol": [91, 820]}, "gap_eV": {"r²SCAN+rVV10": 2.3, "PBEsol": 1.9, "LDA": 1.89, "HSE06": 3.43, "dielectric-dependent hybrid": 3.41}, "dielectric-dependent_hybrid's_share_of_exact_exchange": 0.167, "space_group": {"r²SCAN+rVV10": "P4_2mc, with a polar distortion", "PBEsol": "P4_2mc, with a polar distortion", "LDA": "P4_2mc, with a polar distortion"}, "a_b_c_A": {"r²SCAN+rVV10": [3.871, 3.871, 4.068], "PBEsol": [3.862, 3.862, 4.063], "LDA": [3.823, 3.823, 4.005]}, "angles_deg": {"r²SCAN+rVV10": [90.0, 90.0, 90.0], "PBEsol": [90.0, 90.0, 90.0], "LDA": [90.0, 90.0, 90.0]}, "volume_per_formula_unit_A3": {"r²SCAN+rVV10": 60.96, "PBEsol": 60.6, "LDA": 58.54}, "mean_polar_shift_of_Ti_along_a_b_c_A": {"r²SCAN+rVV10": [0.0, 0.0, -0.177], "PBEsol": [0.0, 0.0, -0.184], "LDA": [0.0, 0.0, -0.156]}, "polarisation_of_the_ions'_shifts_by_formal_charges_uC_per_cm2": {"r²SCAN+rVV10": 25.7, "PBEsol": 27.3, "LDA": 23.8}, "mean_angle_at_the_anions_that_join_octahedra_deg": {"r²SCAN+rVV10": 172.1, "PBEsol": 171.7, "LDA": 172.5}, "as_a_film": {"normal_along_a_b_c": [0.0, 0.0, 1.0], "mean_stress_in_the_plane_GPa": {"r²SCAN+rVV10": -5.0, "PBEsol": -4.7, "LDA": -6.4}, "energy_over_the_stress-free_cell_meV_per_formula_unit": {"r²SCAN+rVV10": 31.1, "PBEsol": 28.8, "LDA": 43.0}}, "what_explains_them_in_r²SCAN+rVV10": {"by_element": {"Sr": {"mean_bond_A": 2.735, "shortest_bond_A": 2.645, "coordination": 11.3, "largest_shift_A": 0.18, "mean_PBEsol_born_charge_along_a_b_c_e": [2.58, 2.58, 2.63]}, "Ba": {"mean_bond_A": 2.804, "shortest_bond_A": 2.732, "coordination": 11.9, "largest_shift_A": 0.11, "mean_PBEsol_born_charge_along_a_b_c_e": [2.73, 2.73, 2.89]}, "Ti": {"mean_bond_A": 1.931, "shortest_bond_A": 1.84, "coordination": 5.4, "largest_shift_A": 0.18, "mean_PBEsol_born_charge_along_a_b_c_e": [7.07, 7.07, 5.42]}, "O": {"largest_shift_A": 0.08, "mean_PBEsol_born_charge_along_a_b_c_e": [-3.24, -3.24, -2.73]}}, "framework's_bonds": {"ideal": 48, "lost": 0, "new": 0}, "valence_edge": {"over_the_mean_potential_at_the_oxygen_cores_eV": 122.32, "elements'_shares": {"O": 0.99}}, "conduction_edge": {"over_the_mean_potential_at_the_oxygen_cores_eV": 124.62, "elements'_shares": {"Ti": 0.96}}}, "changes": {"from": "perovskite SrTiO₃ with 4 Ba for Sr in 8 formula units, with its cations in a quasi-random order, as a (001) film at 0% biaxial strain", "1000 over the static permittivity normal to the film": {"r²SCAN+rVV10": 25.3, "PBEsol": 24.1, "LDA": 24.3, "methods_agree_on_the_sign": "yes"}, "1000 over the mean static permittivity": {"r²SCAN+rVV10": 3.3, "PBEsol": 3.1, "LDA": 10.6, "methods_agree_on_the_sign": "yes"}, "the permittivity between fields of ±1 MV/cm normal to the film": {"r²SCAN+rVV10": -244.5, "PBEsol": -252.0, "LDA": -220.5, "methods_agree_on_the_sign": "yes"}, "the gap, in eV": {"r²SCAN+rVV10": -0.21, "PBEsol": -0.22, "LDA": -0.06, "HSE06": -0.19, "dielectric-dependent hybrid": -0.17, "methods_agree_on_the_sign": "yes"}}, "r²SCAN+rVV10_structure": {"cell_A": [[7.742, 0.0, 0.0], [0.0, 7.742, 0.0], [0.0, 0.0, 8.136]], "fractional_positions": {"Sr": "0.0000 0.0000 0.9885; 0.0000 0.0000 0.4885; 0.0000 0.5000 0.4860; 0.5000 0.0000 0.9860", "Ba": "0.0000 0.5000 0.9957; 0.5000 0.0000 0.4957; 0.5000 0.5000 0.9945; 0.5000 0.5000 0.4945", "Ti": "0.2484 0.2468 0.2359; 0.2468 0.2484 0.7359; 0.2484 0.7532 0.2359; 0.2468 0.7516 0.7359; 0.7516 0.2468 0.2359; 0.7532 0.2484 0.7359; 0.7516 0.7532 0.2359; 0.7532 0.7516 0.7359", "O": "0.2500 0.2397 0.0099; 0.0000 0.2497 0.2566; 0.2433 0.0000 0.2603; 0.2397 0.2500 0.5099; 0.0000 0.2433 0.7603; 0.2497 0.0000 0.7566; 0.2500 0.7603 0.0099; 0.0000 0.7503 0.2566; 0.2478 0.5000 0.2546; 0.2397 0.7500 0.5099; 0.0000 0.7567 0.7603; 0.2457 0.5000 0.7547; 0.7500 0.2397 0.0099; 0.5000 0.2457 0.2547; 0.7567 0.0000 0.2603; 0.7603 0.2500 0.5099; 0.5000 0.2478 0.7546; 0.7503 0.0000 0.7566; 0.7500 0.7603 0.0099; 0.5000 0.7543 0.2547; 0.7522 0.5000 0.2546; 0.7603 0.7500 0.5099; 0.5000 0.7522 0.7546; 0.7543 0.5000 0.7547"}}, "notes_on_the_results": {"doubts": ["The dopants have one of several orientations to the film, the same at every strain. In the stress-free cell, PBEsol's permittivity is 93.8 normal to this plane, and 93.8 to 127 over the planes that are equivalent without dopants or distortions.", "In r²SCAN+rVV10, PBEsol and the LDA the cell is polar, so its permittivity may be a frozen ferroelectric's, and far from that at room temperature."]}, "run_times": ["a search with the learned potential PET-MAD, 2 runs (40 atoms): 208 to 214 s each on 16 vCPUs (AMD EPYC).", "PBEsol relaxation in VASP, 7 runs (40 atoms): 137 to 1,281 s each on 32 vCPUs (AMD EPYC, Intel Xeon).", "PBEsol forces on displaced atoms in VASP, 10 runs (40 atoms): 1,322 to 3,029 s each on 32 vCPUs (AMD EPYC, Intel Xeon).", "r²SCAN+rVV10 relaxation in VASP, 3 runs (40 atoms): 806 to 1,854 s each on 32 vCPUs (AMD EPYC).", "PBEsol permittivity and Born charges by perturbation theory in VASP, 3 runs (40 atoms): 2,067 to 9,517 s each on 32 vCPUs (AMD EPYC).", "r²SCAN+rVV10 forces on displaced atoms in VASP, 9 runs (40 atoms): 866 to 2,103 s each on 32 vCPUs (AMD EPYC, Intel Xeon).", "r²SCAN+rVV10 relaxation under constant forces in VASP, 2 runs (40 atoms): 989 to 991 s each on 32 vCPUs (AMD EPYC, Intel Xeon).", "r²SCAN+rVV10 levels on a fine mesh in VASP (40 atoms): 1,084 s on 32 vCPUs (AMD EPYC).", "PBEsol relaxation under constant forces in VASP, 2 runs (40 atoms): 203 to 449 s each on 32 vCPUs (AMD EPYC, Intel Xeon).", "PBEsol levels on a fine mesh in VASP, 3 runs (40 atoms): 478 to 1,156 s each on 32 vCPUs (AMD EPYC).", "LDA relaxation in VASP, 2 runs (40 atoms): 981 to 1,263 s each on 32 vCPUs (AMD EPYC).", "LDA forces on displaced atoms in VASP, 3 runs (40 atoms): 333 to 1,559 s each on 32 vCPUs (AMD EPYC, Intel Xeon).", "LDA permittivity and Born charges by perturbation theory in VASP (40 atoms): 1,696 s on 32 vCPUs (AMD EPYC).", "LDA relaxation under constant forces in VASP, 2 runs (40 atoms): 401 to 410 s each on 32 vCPUs (AMD EPYC).", "LDA levels on a fine mesh in VASP (40 atoms): 678 s on 32 vCPUs (AMD EPYC).", "HSE06 single point in VASP, 2 runs (40 atoms): 846 to 1,216 s each on 32 vCPUs (AMD EPYC).", "dielectric-dependent hybrid single point in VASP (40 atoms): 827 s on 32 vCPUs (AMD EPYC)."]}